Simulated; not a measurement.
{"formula": "TlCoF3", "space_group": "Pm-3m", "property": "lattice thermal conductivity", "of": {"temperature_K": 600}, "method": {"name": "the phonons' Boltzmann equation with three-phonon, four-phonon and isotope scattering but none by spins, and wave-like tunnelling between branches, on forces from r²SCAN+U", "program": "The DFT code, phono3py 4.13 and FourPhonon 1.3, with our own scripts for the force constants", "known_error": "In our tests near 300 K, some in PBEsol, crystals that were too anharmonic for this method or had imaginary modes came out at 0.3 to 4 times the measured value."}, "notes": ["The crystal is taken as perfectly ordered, and any mixing of its elements on one kind of site, as in a solid solution, would usually lower the conductivity, and greatly if their masses differ widely.", "Wavevectors q are in the reciprocal axes of the conventional cell.", "The vibrations are calculated without spin–orbit coupling, which can shift them with such heavy atoms.", "The remaining notes are on the crystal's structure and ground state.", "In our tests on five chlorides and bromides, the gap in r²SCAN with a U was up to 1.5 eV too narrow. We have tested no fluoride, whose gap may be several eV too narrow.", "r²SCAN+U can choose the wrong magnetic order, or give one to a crystal that really has none."], "caution": "Some of these results are doubtful; see the notes after them.", "values": {"conductivity_W_per_m_K": null}, "structure": {"cell": {"a": 4.136}, "sites": [["Tl", "1a", 0, 0, 0], ["Co", "1b", 0.5, 0.5, 0.5], ["F", "3c", 0, 0.5, 0.5]], "relaxed_in": "r²SCAN+U (U = 2.3 eV on Co)", "starting_structure": "a calculated one from the Materials Cloud three-dimensional crystals database, as copied in the data set Massive Atomic Diversity"}, "ground_state": {"method": "r²SCAN+U", "program": "dft", "energy_above_hull_meV_per_atom": 0, "magnetic_order": "antiferromagnetic"}, "notes_on_the_results": {"notes": ["Those differ slightly, which adds to the error of any difference between the runs, and can by itself fail a check.", "The conductivity isn't settled, since in displacements as large as thermal motion's at 600 K the cubic forces are 31.1% of the harmonic ones, and we trust force constants of the lattice at rest only up to 30%. The fitted force constants give no imaginary phonon.", "Its phonons' widths are on average 10.8% of their frequencies, where we trust this perturbation theory only up to 8%. Without four-phonon scattering, whose calculated rates are unsure once they are so high, the mean width would be 6.8%. The solution itself came to 1.45 W/(m K), as a mean over directions. That and the figures below may be far off, and count as no values. In our tests, crystals that were too anharmonic mostly came out at 0.4 to 0.9 times their measured conductivities, but CuI at 4 times. The force constants were fitted to the forces in 46 randomly displaced supercells, without the long-range forces of Born charges, which couldn't be calculated.", "The forces are those of the antiferromagnetic state that was calculated, at 0 K. Its spins or orbitals then have less symmetry than the crystal, so the fit averages the force constants over their domains, and misses the harmonic forces by 7.5%. Heat that the spins carry is left out, and so is their scattering of phonons. That scattering would lower the lattice's part, above all where the spins are disordered. In our test at 300 K, MnF₂, MnO and MnTe, and NiO and Fe₂O₃ with a U, came out at 0.7 to 1.4 times their measured conductivities, but Cr₂O₃ at 3.4 times.", "The heat capacity is 2.86 MJ/(m³ K). In displacements as large as classical thermal motion's, the cubic forces are 31% of the harmonic ones. The strongest bonds set that figure, which says little of a loosely held atom. Over all the modes, most of which carry little heat, the phonons' widths are on average 10.8% of their frequencies, and would be 6.8% without four-phonon scattering. Four-phonon collisions make 33% of the scattering of those that carry the heat.", "Half of the heat is carried by phonons below 119 cm⁻¹, and nine tenths below 285, in a spectrum that reaches 481. Half is carried by free paths of over 1.3 nm, in modes that hold 5.7% of the heat capacity. Half is carried by phonons that are faster than 2.1 km/s, and half by those that live longer than 0.50 ps. These medians follow whichever modes still carry the heat, so more scattering can raise them.", "By frequency, in steps of 50 cm⁻¹ from zero, the shares of the heat are 36, 9, 14, 10, 12, 12 and 4%, with 4% above 350. By branch, counted from the lowest at each wavevector, the first 6 carry 11, 11, 20, 5, 6 and 7%, and the other 9 together 40%.", "These are the 8 modes with the largest shares of the heat on this mesh of 2,197 wavevectors, each with its number of equivalent wavevectors, its frequency, speed and lifetime, and their joint share: branch 3 at q = (1/13, 0, 0), ×6, 27 cm⁻¹, 4.0 km/s, 15 ps, 6.3%; branch 3 at q = (1/13, 1/13, 0), ×12, 36 cm⁻¹, 3.6 km/s, 9.2 ps, 5.5%; branch 1 at q = (1/13, 1/13, 0), ×12, 17 cm⁻¹, 1.9 km/s, 14 ps, 2.2%; branch 3 at q = (1/13, 1/13, 1/13), ×8, 42 cm⁻¹, 3.3 km/s, 7.0 ps, 2.0%; branch 2 at q = (1/13, 0, 0), ×6, 12 cm⁻¹, 2.0 km/s, 18 ps, 1.9%; branch 1 at q = (1/13, 0, 0), ×6, 12 cm⁻¹, 2.0 km/s, 18 ps, 1.9%; branch 3 at q = (2/13, 1/13, 0), ×24, 52 cm⁻¹, 2.6 km/s, 3.4 ps, 1.8%; branch 1 at q = (2/13, 1/13, 0), ×24, 26 cm⁻¹, 1.7 km/s, 8.0 ps, 1.7%. The modes nearest Γ also stand for the longer waves that the mesh misses, so their shares, and those of the lowest frequencies, depend on the mesh. The four-phonon rates are sampled at random, so the lifetime and share of a mode that is scattered mostly that way can be far off.", "It would be 41% higher without four-phonon scattering, the same with one isotope of each element, and the same by relaxation times. Tunnelling between modes gives 25% of it, or 0.36 W/(m K), which is left out of the shares of the heat above. Our own correction for the longest sound waves, which phono3py's mesh samples poorly, gives 6% of the conductivity. In grains of 100 nm, whose walls scatter every phonon, it is 1.35 W/(m K), or 93% as much. That includes 0.36 W/(m K) of tunnelling, which was calculated again with the walls' scattering added to the modes' widths. Of the heat in those grains, tunnelling aside, half is carried below 129 cm⁻¹ and nine tenths below 289, and the lowest three branches carry 37%. Tunnelling isn't calculated again for the mean values without four-phonon scattering and with one isotope of each element, but is held at 0.36 W/(m K).", "By the fitted force constants, the lowest optical mode at Γ is 81 cm⁻¹, with 36% of its kinetic energy on Tl, 34% on F and 30% on Co; and the lowest mode of the waves that double the cell, at M, is 46 cm⁻¹, with 100% of its kinetic energy on Tl. A mode can be low because its atoms are heavy, so these shares needn't show which atom is held most loosely.", "At 600 K its phonons are strongly damped. Heat then also shifts their frequencies, which is left out, and can change the value by a third or more.", "A separate calculation of its harmonic spectrum, by frozen waves, found no imaginary mode at its own wavevectors."]}, "run_times": {"this_property": ["Drawing of randomly displaced supercells: 1 s on 4 vCPUs (AMD EPYC).", "r²SCAN+U single point, 48 runs (spin-polarised): from 17 s (30 atoms, 12 k-points) to 2.5 min (50 atoms, 9 k-points) on 16 vCPUs (AMD EPYC), summing to 29 min.", "r²SCAN+U single point, 2 runs (30 atoms, 9 k-points, spin-polarised): 34 to 47 s each on 4 vCPUs (AMD EPYC).", "PBEsol+U single point (10 atoms, 4×4×4 k-mesh, spin-polarised): 9 s on 4 vCPUs (AMD EPYC).", "PBEsol+U search for the lowest filling of the orbitals, 3 runs (10 atoms, 16 k-points, spin-polarised, light settings): 6 to 57 s each on 4 vCPUs (AMD EPYC), summing to 85 s.", "PBEsol+U single point, 7 runs (10 atoms, spin-polarised): from 5 s (48 k-points, light settings) to 15 s (4×4×4 k-mesh) on 4 vCPUs (AMD EPYC), summing to 68 s.", "PBEsol+U relaxation (10 atoms, 4×4×4 k-mesh, spin-polarised, 7 steps): 26 s on 4 vCPUs (AMD EPYC).", "PBEsol+U relaxation, 2 runs (10 atoms, spin-polarised): 14 s (4×4×4 k-mesh, 5 steps) and 16 s (300 k-points, 2 steps) on 16 vCPUs (AMD EPYC).", "PBEsol+U single point with band energies, 2 runs (10 atoms, 300 k-points, spin-polarised): 11 s (bands at 86 k-points) and 15 s (bands at 136 k-points) on 16 vCPUs (AMD EPYC).", "PBEsol+U single point with band energies (10 atoms, 300 k-points, bands at 22 k-points, spin-polarised): 22 s on 4 vCPUs (AMD EPYC).", "PBEsol+U DFPT permittivity and Born charges with their ground state (10 atoms, 72 k-points, further k-points of its own for the field's response, spin-polarised): 57 s on 16 vCPUs (AMD EPYC).", "phono3py and FourPhonon, phonon Boltzmann transport with three-phonon scattering and randomly sampled four-phonon processes, after a fit of force constants to given forces (5 atoms, 2,197 three-phonon q-points): 88 s on 16 vCPUs (AMD EPYC).", "Together these used 9.0 vCPU-hours."]}}